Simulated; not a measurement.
{"formula": "Y2RuGeSi", "space_group": "C2/m", "property": "orbital make-up of the electronic states", "method": {"name": "r²SCAN, with Löwdin's projections of the states", "program": "our DFT code", "known_error": "In our tests on 61 crystals, our DFT code and VASP agreed within 0.05 eV on a centre and 1 point on a share nine times in ten, but another choice of orbitals often changes a share by 10 to 60% of itself, and typically moves a centre by 0.1 eV, or by 0.3 for an early metal's d and 0.7 for a metal's p."}, "notes": ["Our DFT code projects the states on free atoms' orbitals, made orthogonal by Löwdin's method, and our own script averages over energy, so counts and shares are approximate.", "A shell's centre is the mean energy of the middle 80% of its filled states, over all its element's atoms, and its marks are the means around their 10% and 90% points. Its count includes its share of the bonds, so a formally empty shell has one too.", "Energies are from the Fermi level, and states are counted down to −12 eV, or −17 for Y 4d, Ge 4s, Ge 4p and Si 3p. A shell may have gaps between its marks, so its centre is a mean and needn't be a level. Weight in a distant band can pull a mark far out, and the centre too.", "Densities of states are of both spins, and are converged to about 5%, except beside narrow peaks and in dips. Those at the Fermi level are averaged over about 0.1 eV, so beside a steep edge they take in its tail.", "The rest of the states lies in shells that aren't named, such as most elements' outer s, or in no orbital, as between the atoms. Most metals' empty p shells aren't projected on, so their neighbours' counts and shares take in part of that weight.", "The d shell of Y is wide enough to take in part of the neighbours' states, so its weight in the filled states and at the Fermi level can be too high."], "caution": "The crystal's structure or ground state is in some doubt; see the notes after the results.", "values": {"filled_shells": {"Y 4d": {"electrons_per_atom": 2.1, "centre_eV": -2.27, "lower_mark_eV": -6.9, "upper_mark_eV": -0.4}, "Ru 4d": {"electrons_per_atom": 7.5, "centre_eV": -2.38, "lower_mark_eV": -4.4, "upper_mark_eV": -0.8}, "Ge 4s": {"electrons_per_atom": 1.3, "centre_eV": -9.22, "lower_mark_eV": -10.4, "upper_mark_eV": -5.2}, "Ge 4p": {"electrons_per_atom": 2.8, "centre_eV": -3.36, "lower_mark_eV": -5.3, "upper_mark_eV": -1.0}, "Si 3p": {"electrons_per_atom": 3.0, "centre_eV": -2.74, "lower_mark_eV": -5.0, "upper_mark_eV": -1.1}}, "states_at_the_fermi_level_per_eV_per_atom": 0.49, "mean_states_per_eV_per_atom_in_ranges_from_the_fermi_level": {"−1.5 to 0 eV": 0.69, "−0.3 to 0 eV": 0.39, "0 to 0.3 eV": 0.59, "0 to 1.5 eV": 0.56}, "shares_at_the_fermi_level_percent": {"Y 4d": 53, "Ru 4d": 24, "Ge 4p": 9, "Si 3p": 6, "Ge 4s": 1, "the rest": 7}, "states_at_the_fermi_level_per_eV_per_atom_of_its_element": {"Y 4d": 0.65, "Ru 4d": 0.59, "Ge 4s": 0.019, "Ge 4p": 0.21, "Si 3p": 0.16}}, "structure": {"cell": {"a": 10.747, "b": 4.276, "c": 10.082, "beta": 118.85}, "sites": [["Y", "4i", 0.0013, 0, 0.1767], ["Y", "4i", 0.1845, 0, 0.6063], ["Ru", "4i", 0.2746, 0, 0.1308], ["Ge", "4i", 0.3526, 0, 0.9345], ["Si", "4i", 0.4984, 0, 0.6237]], "relaxed_in": "r²SCAN", "starting_structure": "a calculated one from the Open Quantum Materials Database"}, "ground_state": {"method": "r²SCAN", "program": "our DFT code", "energy_above_hull_meV_per_atom": 119, "magnetic_order": "ferromagnetic", "kind_of_order_is_decided_in_this_method": false}, "notes_on_the_results": {"notes": ["Within 1.5 eV of the Fermi level the density of states, per eV and atom and averaged over about 0.1 eV, is highest (0.92) at −1.20 eV. Within 1.5 eV of the Fermi level it is lowest (0.36) at +1.40 eV.", "The remaining notes are on the crystal's structure and ground state.", "The magnetic order is undecided, since the lowest states are too close to rank with confidence. DFT often gives a metal weak moments that the real one lacks, so this one's may not be real."]}, "run_times": {"this_property": ["Our DFT code, r²SCAN single point with density of states (10 atoms, 9×9×9 k-mesh, 17×17×17 k-mesh for the density of states, spin-polarised): 5.4 min on 16 vCPUs (Intel Xeon)."]}}